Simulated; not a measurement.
{"formula": "CaLa2P2", "space_group": "P4/mbm", "property": "optical response and colour of a metal", "method": {"name": "r²SCAN+rVV10", "program": "dft", "known_error": "In our tests on 21 metals, its reflectance near 633 nm missed the measured one by 4 percentage points in the median, but by 19 to 28 in copper, TiN and AuAl₂, and in an earlier test by 38 in VN."}, "notes": ["The spectrum is that of independent particles, without local fields or spin–orbit coupling. The free electrons' damping isn't calculated, but taken as 0.1 eV. The transitions between bands are smeared by 0.1 eV, and their lifetimes, which would smooth peaks and dips, are left out.", "A reflectance is a flat surface's at normal incidence, and the colour is that of its mirror reflection in daylight. They and ε are means over polarisations. The film is free-standing and has that mean ε, and the sunlight is AM1.5G. The sphere is far smaller than the wavelength, and a value for a range is a mean over photon energy. The dip is the lowest clear local minimum from 390 to 750 nm, and its place is only rough.", "r²SCAN+rVV10 misplaces the f levels of La, so the transitions from or to them are unreliable.", "The lowest plasmon is taken as the first energy at which ε₁ rises through zero with an ε₂ under 2, or under 5 if that zero is sharp. The strongest peak of energy loss can lie far higher. Over 8 eV ε₁ often grazes zero, so the plasmon can be many eV wide, and another zero could have counted. Its energy hasn't been tested against measurement."], "structure": {"cell": {"a": 7.937, "c": 4.108}, "sites": [["Ca", "2a", 0, 0, 0], ["La", "4h", 0.1506, 0.6506, 0.5], ["P", "4g", 0.3423, 0.8423, 0]], "relaxed_in": "r²SCAN+rVV10", "starting_structure": "a calculated one from the Alexandria database"}, "values": {"unscreened_plasma_energy_of_free_electrons_eV": 1.79, "polarisation_of_plasmon_and_onset": "none, as they are those of the mean ε", "lowest_plasmon_eV": 14.01, "interband_onset_eV": null, "reflectance_percent": {"450 nm": 34, "550 nm": 32, "633 nm": 34, "650 nm": 34}, "permittivity_at_633_nm": {"ε1": 7.0, "ε2": 8.6}, "dip_in_reflectance": {"wavelength_nm": 570, "reflectance_percent": 32}, "interband_ε2": {"0.5 eV": 9.0, "0.75 eV": 16, "1 eV": 15, "1.25 eV": 14, "1.5 eV": 7.7, "2 eV": 8.3, "3 eV": 11, "5 eV": 6.4}, "colour_CIELAB": {"L*": 64, "a*": 1, "b*": -3, "C*": 3}, "sunlight_absorbed_by_an_opaque_piece_percent": 62, "daylight_through_a_10_nm_film_percent": 45, "width_of_hyperbolic_range_eV": 0.0, "absorption_of_a_small_sphere_in_water_um2_per_um3": {"400 to 700 nm": 11, "700 to 1350 nm": 6.6}, "mean_interband_ε2_from_800_to_2500_nm": 13}, "ground_state": {"method": "r²SCAN+rVV10", "program": "dft", "energy_above_hull_meV_per_atom": 19, "magnetic_order": "none"}, "notes_on_the_results": {"notes": ["The mean ε₁ first rises through zero at 0.38 eV, but with an ε₂ of 16 that is too damped to count as a plasmon. The lowest zero that is sharp, or has little loss, is the plasmon at 14.01 eV.", "Up to 8 eV, the mean ε₂ of the transitions between bands has local peaks of 16 at 0.9 eV, 13 at 3.5 eV and 8.6 at 5.6 eV. It is already over 1 at 0.3 eV, the lowest energy that is looked at, so no onset is given. A clear window, in which it stays under 1 just above the plasmon, is looked for only where the plasmon lies under 5 eV.", "Between 0.5 and 5 eV, a small sphere of it in water absorbs with its most prominent peak at 4.88 eV, where its cross-section for each volume is 66 μm² per μm³ and ε is −0.66 + 6.2i for the polarisation that absorbs most. The sphere's plasmon needs ε₁ near −3.5 and a small ε₂.", "From 4.20 eV to 4.43 eV, ε₁ is negative for one polarisation and positive for another, and that is the widest of several such stretches. But to count as hyperbolic it has to be larger in size than ε₂ in both, and no such range is 0.05 eV wide. Within that stretch it comes nearest at 4.37 eV, where ε is −0.30 + 9.9i across c and 0.32 + 11i along c."]}, "run_times": {"this_property": ["r²SCAN+rVV10 single point with independent-particle optics (10 atoms, 224 k-points, 112-point k-mesh for the optics, 174 bands, k·p interpolation between the k-points): 89 s on 4 vCPUs (AMD EPYC)."]}}